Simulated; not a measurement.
{"formula": "Sr2Pt4AgSn3", "space_group": "P-4m2", "property": "electric field gradients and quadrupole couplings", "method": {"name": "r²SCAN", "program": "dft", "known_error": "These runs use's own PAW data, which differ from the ground state's."}, "notes": ["The gradients are for atoms at rest. Vzz is the tensor's principal value of largest size. A coupling is the size of eQVzz/h, for the isotope's tabulated quadrupole moment Q (Stone, IAEA, INDC(NDS)-0833, 2021). A site's number counts its element's sites in the structure's order.", "Spin–orbit coupling is left out, which can move the gradients at and beside Pt and Sn. In our tests it moved some heavy elements' by next to nothing, and Bi's in Bi₂Se₃ by over half."], "caution": "Some of these results are doubtful; see the notes after them.", "values": {"sites": {"Sr": {"Vzz_1e21_V_per_m2": 1.42, "asymmetry": 0.57, "isotope": "87Sr", "quadrupole_coupling_size_MHz": 10.5, "highest_NQR_line_MHz": 1.7}, "Pt1": {"Vzz_1e21_V_per_m2": 6.06, "asymmetry": 0.0, "Vzz_axis": "along c"}, "Pt2": {"Vzz_1e21_V_per_m2": 5.23, "asymmetry": 0.0, "Vzz_axis": "along c"}, "Pt3": {"Vzz_1e21_V_per_m2": 9.77, "asymmetry": 0.41, "Vzz_axis": "at right angles to c"}, "Ag": {"Vzz_1e21_V_per_m2": 2.77, "asymmetry": 0.0}, "Sn1": {"Vzz_1e21_V_per_m2": -8.16, "asymmetry": 0.0}, "Sn2": {"Vzz_1e21_V_per_m2": -4.83, "asymmetry": 0.12}}}, "structure": {"cell": {"a": 4.57, "c": 10.914}, "sites": [["Sr", "2g", 0, 0.5, 0.2522], ["Pt", "1a", 0, 0, 0], ["Pt", "1b", 0.5, 0.5, 0], ["Pt", "2g", 0, 0.5, 0.6358], ["Ag", "1c", 0.5, 0.5, 0.5], ["Sn", "1d", 0, 0, 0.5], ["Sn", "2g", 0, 0.5, 0.8749]], "relaxed_in": "r²SCAN", "starting_structure": "a calculated one from the Alexandria database"}, "ground_state": {"method": "r²SCAN", "program": "dft", "energy_above_hull_meV_per_atom": 41, "magnetic_order": "none"}, "notes_on_the_results": {"notes": ["At Pt1, a coarser mesh of k-points changes the gradient by 8%.", "At Pt2, a coarser mesh of k-points changes the gradient by 8%.", "By Löwdin's projections in the DFT code, Pt1's d orbitals hold 9.12 electrons, and dxy + dx²−y² − (dxz + dyz)/2 − dz² is −0.03, with z along the axis of Vzz; Pt2's d orbitals hold 9.13 electrons, and dxy + dx²−y² − (dxz + dyz)/2 − dz² is −0.02, with z along the axis of Vzz; Pt3's d orbitals hold 9.18 electrons, and dxy + dx²−y² − (dxz + dyz)/2 − dz² is −0.12, with z along the axis of Vzz. These counts move charge from anions to cations, so they compare only between sites with like neighbours, and to about 0.03 electron. A positive imbalance makes Vzz more positive, but uneven p orbitals, which aren't counted, often outweigh it.", "The gradient at Pt1, Pt2 and Pt3 is what is left of large parts that cancel.", "At Sr, Ag, Sn1 and Sn2, a coarser mesh of k-points may change the gradient by up to a quarter, or by 0.04 × 10²¹ V/m² where it is small.", "We haven't compared a gradient at Pt1, Pt2 and Pt3 with measurement, so the known error doesn't cover it."]}, "run_times": {"this_property": ["r²SCAN single point with electric field gradients (10 atoms, 1,690 k-points): 2.4 min on 4 vCPUs (Intel Xeon).", "r²SCAN single point with electric field gradients on a coarser k-mesh as a check (10 atoms, 784 k-points): 68 s on 4 vCPUs (Intel Xeon).", "r²SCAN single point (10 atoms, 384 k-points): 43 s on 4 vCPUs (AMD EPYC).", "Together these used 17 vCPU-minutes."]}}